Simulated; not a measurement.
{"formula": "K2CuGa3Se6", "space_group": "C2/c", "property": "relaxed structure and ground state", "method": {"name": "LDA", "program": "dft", "in_general": "The crystal is relaxed with density functional theory in a plane-wave PAW code, using LDA, the local density approximation, with spin. DFT starts from a learned potential's guess (PET-MAD or PET-OMat) where that lies near the starting structure, and from the starting structure too where the guess goes far. A few collinear magnetic orders are tried wherever a moment survives, and the relaxation keeps the starting symmetry unless such an order lowers it. All this is at 0 K, for perfectly ordered crystals, without zero-point energy, spin–orbit coupling, a Hubbard U or long-range dispersion forces.", "caveats": ["Its PAW files were made for PBE, and in tests two programs' LDA formation energies typically differed by 0.01 eV per atom, and by 0.02 in oxides."]}, "structure": {"cell": {"a": 10.839, "b": 10.855, "c": 20.289, "beta": 97.74}, "sites": [["K", "8f", 0.087, 0.1931, 0.0811], ["K", "8f", 0.1716, 0.4327, 0.4188], ["Cu", "8f", 0.25, 0.313, 0.2501], ["Ga", "4e", 0, 0.0589, 0.25], ["Ga", "4e", 0, 0.5668, 0.25], ["Ga", "8f", 0.0337, 0.1873, 0.8821], ["Ga", "8f", 0.2171, 0.4368, 0.6183], ["Se", "8f", 0.0896, 0.2964, 0.5469], ["Se", "8f", 0.1002, 0.4313, 0.1806], ["Se", "8f", 0.116, 0.0562, 0.6797], ["Se", "8f", 0.1347, 0.1949, 0.3194], ["Se", "8f", 0.1519, 0.3183, 0.8201], ["Se", "8f", 0.1923, 0.0776, 0.9533]], "relaxed_in": "LDA", "starting_structure": "a measured one from the Crystallography Open Database", "before_relaxation": {"space_group": "C2/c", "cell": {"a": 11.031, "b": 11.05, "c": 20.808, "beta": 97.71}, "sites": [["K", "8f", 0.0847, 0.1906, 0.0797], ["K", "8f", 0.1667, 0.4371, 0.4196], ["Cu", "8f", 0.2499, 0.3129, 0.2504], ["Ga", "4e", 0, 0.0569, 0.25], ["Ga", "4e", 0, 0.5678, 0.25], ["Ga", "8f", 0.0323, 0.1871, 0.8809], ["Ga", "8f", 0.2174, 0.4381, 0.6202], ["Se", "8f", 0.0854, 0.302, 0.5499], ["Se", "8f", 0.101, 0.4343, 0.1808], ["Se", "8f", 0.1129, 0.0582, 0.6795], ["Se", "8f", 0.1355, 0.1903, 0.3184], ["Se", "8f", 0.1479, 0.3168, 0.8204], ["Se", "8f", 0.1862, 0.0725, 0.9505]]}}, "values": {"volume_Å3_per_atom": 24.64, "density_g_per_cm3": 4.63, "formation_energy_eV_per_atom": -0.794, "band_gap_eV": 1.29, "least_direct_gap_eV": 1.29, "magnetic_order": "none"}, "measured": ["Measured at an unlisted temperature: a = 11.031 Å, b = 11.050 Å, c = 20.808 Å and β = 97.71° (Ma et al., Inorganic Chemistry, 2003; COD 4313156). The relaxed volume is 5.9% smaller. In the measured cell, the relaxed fractional coordinates put every atom within 0.11 Å of its measured place."], "notes_on_the_results": {"notes": ["Relaxed K₂CuGa₃Se₆: space group C2/c, 48 atoms in the primitive cell, 24.64 Å³ per atom, 4.63 g/cm³", "Neighbours: K1 and K2 have 7 Se at 3.21 to 3.59 Å [1 more Se at 4.20 to 4.21 Å]. Cu has 4 Se (2 at 2.37 and 2 at 2.38 Å) [CuSe₄ tetrahedron, angles 106 to 116°]. Ga1, Ga2, Ga3 and Ga4 have 4 Se at 2.38 to 2.41 Å [GaSe₄ tetrahedron, angles 102 to 117°]. Se1 and Se6 have 2 Ga at 2.41 Å (106° apart) and 3 K at 3.21 to 3.59 Å. Se2, Se3, Se4 and Se5 have 1 Cu at 2.37 to 2.38 Å, 2 Ga at 2.38 to 2.40 Å and 2 K at 3.24 to 3.35 Å. The shortest Ga–Ga distance is 3.77 Å, Cu–Ga 3.79 Å, K–K 3.82 Å, K–Cu 3.86 Å and K–Ga 3.95 Å.", "Formation energy: −0.794 eV per atom, from bcc K (space group Im-3m), fcc Cu (space group Fm-3m), α-Ga (space group Cmce) and trigonal Se (space group P3_121).", "Magnetism: no moments survive from a start with parallel spins.", "Band gap (LDA): 1.29 eV, direct, at Γ."]}, "run_times": {"this_calculation": ["The learned potential PET-MAD, first guess at the structure, which DFT may not use (48 atoms): 14 s on 4 vCPUs (AMD EPYC).", "LDA single point, 2 runs (48 atoms): 19 s (9 k-points, spin-polarised) and 40 s (48 k-points) on 16 vCPUs.", "LDA relaxation (48 atoms, 9 k-points, 6 steps): 27 s on 16 vCPUs (AMD EPYC).", "LDA single point with band energies, 2 runs (48 atoms, 9 k-points): 17 s (bands at 5 k-points) and 35 s (bands at 32 k-points) on 16 vCPUs.", "Together these used 38 vCPU-minutes."]}}